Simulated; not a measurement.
{"formula": "V2W6Al", "space_group": "C2/m", "property": "Bader charges", "method": {"name": "r²SCAN, with Bader's analysis of the density", "program": "our DFT code", "known_error": "In our tests on over 100 crystals, our DFT code's and VASP's mean charges of an element differed by 0.01 e in the median, and by about 0.3 e at most, in perchlorates, where our DFT code's match a calculation with all the electrons."}, "notes": ["Sites are numbered by element in the order of the structure's list, and are given only where an element's atoms differ by 0.05 e or more.", "A Bader charge is not an oxidation state: in a salt it's usually smaller, and in an alloy it also counts how the atoms share the space.", "Our own script averages the atoms' charges, and gives any maximum of the density on a bond between two like atoms of a non-metal or metalloid to those atoms.", "Electrons between the atoms, as in an electride, count as an atom's unless the density has a maximum there.", "The values leave out spin–orbit coupling."], "values": {"mean_charges_e": {"V": 0.78, "W": -0.46, "Al": 1.21}, "charges_of_unlike_sites_e": {"W1": -0.37, "W2": -0.29, "W3": -0.72}, "mean_basin_volumes_Å3": {"V": 10.6, "W": 17.9, "Al": 8.6}}, "structure": {"cell": {"a": 12.951, "b": 4.414, "c": 5.142, "beta": 111.2}, "sites": [["V", "4i", 0.1104, 0, 0.5721], ["W", "4i", 0.2221, 0, 0.1129], ["W", "4i", 0.3348, 0, 0.6681], ["W", "4i", 0.4439, 0, 0.2274], ["Al", "2a", 0, 0, 0]], "relaxed_in": "r²SCAN", "starting_structure": "a calculated one from the Alexandria database"}, "ground_state": {"method": "r²SCAN", "program": "our DFT code", "energy_above_hull_meV_per_atom": 89, "magnetic_order": "none"}, "run_times": {"this_property": ["Our DFT code, r²SCAN single point with Bader charges (9 atoms, 768 k-points): 24 s on 16 vCPUs (AMD EPYC)."]}}